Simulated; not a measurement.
{"material": "amorphous Al₀.₆La₀.₄O₀.₉₁N₀.₃₉ on GaN", "family": "amorphous insulators on GaN and silicon carbide", "design": {"channel": "GaN", "host": "Al", "guest": "La", "share": 0.4, "nitrogen": 0.3}, "what": "one cell of amorphous Al₀.₆La₀.₄O₀.₉₁N₀.₃₉", "formula": "Al30La20N20O45", "method": "Quenched from the melt with the learned potential PET-MAD, which also gave the vibrations, and relaxed with its cell in r²SCAN (our DFT code). The gap with vibrations is from one snapshot, so its difference from the gap at rest is noisy. A gap is at Γ. It passes over one filled level for every 20 anions, and up to as many empty ones that are spread over fewer than ten atoms. The optical permittivity is from r²SCAN in VASP.", "check_against_measurements": {"summary": "Barriers for holes were compared with 18 photoemission values from three groups, mostly of simple oxides on GaN. A change of insulator within one group's values was 0.63 eV off, against 1.03 eV for predicting no change, but among the metal oxides alone it was hardly better than predicting no change. Barriers for electrons failed the same check (1.6 eV off, no better than no change), and oxynitrides, the interface's own dipole and the other properties are unchecked.", "properties": {"barrier for holes": {"bar": "missed, with an error in a change of 0.63 eV, where 0.5 was allowed and predicting no change gives 1.03", "least_change_taken_as_resolved": "0.65 eV"}}, "failed": {"barrier for electrons": "an error in a change of 1.63 eV, against a bar of 0.50 and 1.60 for predicting no change"}}, "known_limit": "Against 12 measured cases on GaN and SiC, ten of this method's conduction edges were within about 0.8 eV, as often high as low. MgO's was about 3 eV too low, and that of an oxide of Al and Ti 1.5 eV too high. So a change in the barrier for electrons between insulators was no better than predicting none.", "caveats": ["By our own rule, a cell is partly crystallised if its cations' strongest Bragg peak is over half a perfect crystal's. Glassy ones have 0.15 to 0.4 of it, and some lie between.", "The hybrid's gaps of these glasses can miss those of real films by about 2 eV either way. Silica's is 9.9 eV against a measured 8.9 (Afanas'ev and Stesmans, 2000), and MgO's barriers on GaN are 2.3 eV for holes and 0.1 for electrons, against a measured 1.2 and 2.8 (Supardan and colleagues, 2019)."], "quench_ps": 13.8, "partly_crystallised": false, "density_g_cm3": 4.512, "optical_permittivity_zz": 3.856, "gap_ev": {"r2scan": 3.152, "hse06": 3.995, "dielectric_dependent_pbe0": 4.8, "dielectric_dependent_pbe0_with_vibrations": 4.652}, "cations": {"Al": {"anions_around": 4.033, "median_bond_angstrom": 1.826}, "La": {"anions_around": 6.5, "median_bond_angstrom": 2.517}}, "largest_force_left_ev_angstrom": 0.016, "structure_from_learned_potential": {"lattice_angstrom": [[11.85, 0.0, 0.0], [0.0, 11.85, 0.0], [0.0, 0.0, 11.85]], "sites_fractional": [["N", 0.6415, 0.1454, 0.9873], ["O", 0.021, 0.6664, 0.643], ["La", 0.3428, 0.1267, 0.4802], ["N", 0.3912, 0.1445, 0.8878], ["Al", 0.7666, 0.4895, 0.1328], ["Al", 0.7266, 0.0825, 0.1142], ["Al", 0.6361, 0.2825, 0.0766], ["Al", 0.2887, 0.6004, 0.37], ["N", 0.4818, 0.8127, 0.0216], ["La", 0.3848, 0.6328, 0.677], ["O", 0.6086, 0.6866, 0.1846], ["Al", 0.3816, 0.1061, 0.7343], ["La", 0.0052, 0.105, 0.4281], ["O", 0.0483, 0.6971, 0.3401], ["Al", 0.4559, 0.4369, 0.4374], ["La", 0.1557, 0.8511, 0.2539], ["Al", 0.5487, 0.2296, 0.2707], ["O", 0.7902, 0.779, 0.3112], ["O", 0.078, 0.9173, 0.4384], ["Al", 0.8321, 0.2765, 0.2676], ["O", 0.3286, 0.4544, 0.0482], ["Al", 0.6864, 0.672, 0.3143], ["O", 0.8977, 0.5397, 0.51], ["Al", 0.2586, 0.1206, 0.1842], ["O", 0.245, 0.6122, 0.5133], ["O", 0.2738, 0.9483, 0.9172], ["Al", 0.2, 0.3175, 0.3661], ["La", 0.4784, 0.4993, 0.1816], ["O", 0.4481, 0.8562, 0.7722], ["O", 0.7282, 0.4232, 0.6184], ["N", 0.6392, 0.4363, 0.0601], ["O", 0.9916, 0.8818, 0.1424], ["O", 0.7835, 0.97, 0.8597], ["Al", 0.3009, 0.8809, 0.7859], ["O", 0.4843, 0.0548, 0.639], ["O", 0.2659, 0.5175, 0.2512], ["N", 0.4998, 0.8671, 0.2956], ["O", 0.0285, 0.8911, 0.7105], ["O", 0.8003, 0.7312, 0.5996], ["Al", 0.5573, 0.829, 0.1563], ["La", 0.3544, 0.3564, 0.8725], ["Al", 0.1143, 0.0141, 0.7051], ["La", 0.1079, 0.4887, 0.5752], ["La", 0.9232, 0.7988, 0.4541], ["N", 0.4206, 0.8059, 0.5436], ["O", 0.1084, 0.0727, 0.8448], ["O", 0.9512, 0.3665, 0.639], ["N", 0.4752, 0.4523, 0.5895], ["Al", 0.8784, 0.6153, 0.6421], ["O", 0.5289, 0.3703, 0.3235], ["La", 0.9634, 0.5237, 0.3066], ["Al", 0.7836, 0.1113, 0.9085], ["La", 0.8381, 0.0058, 0.676], ["O", 0.8452, 0.3255, 0.4078], ["N", 0.2239, 0.747, 0.7653], ["O", 0.5951, 0.4389, 0.8079], ["O", 0.8351, 0.9843, 0.4758], ["O", 0.3031, 0.7472, 0.3484], ["Al", 0.0674, 0.7516, 0.758], ["Al", 0.4575, 0.7577, 0.3997], ["O", 0.2576, 0.4424, 0.7038], ["La", 0.826, 0.7924, 0.1174], ["O", 0.398, 0.5833, 0.871], ["Al", 0.4199, 0.9994, 0.2671], ["O", 0.5972, 0.6344, 0.6825], ["O", 0.8455, 0.5717, 0.7795], ["N", 0.3229, 0.3561, 0.4535], ["O", 0.8594, 0.1001, 0.039], ["La", 0.588, 0.5992, 0.9212], ["O", 0.6385, 0.8789, 0.6379], ["N", 0.3935, 0.0361, 0.1131], ["N", 0.6839, 0.9371, 0.1477], ["Al", 0.3474, 0.3668, 0.6063], ["Al", 0.3533, 0.8981, 0.0377], ["O", 0.1667, 0.0803, 0.068], ["O", 0.4416, 0.5808, 0.3765], ["Al", 0.2357, 0.1115, 0.9302], ["O", 0.0189, 0.1019, 0.6336], ["N", 0.0088, 0.7278, 0.8994], ["O", 0.0943, 0.4208, 0.3938], ["La", 0.06, 0.9133, 0.9685], ["Al", 0.4913, 0.9068, 0.635], ["Al", 0.6528, 0.738, 0.5887], ["La", 0.2217, 0.8179, 0.5343], ["Al", 0.2209, 0.4182, 0.1473], ["Al", 0.6015, 0.4817, 0.6638], ["Al", 0.869, 0.658, 0.9014], ["N", 0.8847, 0.3838, 0.1621], ["N", 0.8403, 0.1866, 0.7891], ["N", 0.2093, 0.274, 0.2112], ["La", 0.7856, 0.3755, 0.8153], ["Al", 0.9592, 0.4624, 0.0406], ["O", 0.192, 0.2614, 0.9213], ["N", 0.8567, 0.5796, 0.0378], ["Al", 0.8466, 0.3978, 0.5347], ["N", 0.2658, 0.9949, 0.6799], ["N", 0.2689, 0.0235, 0.3086], ["O", 0.4912, 0.2537, 0.1209], ["O", 0.7357, 0.7396, 0.9195], ["N", 0.6983, 0.2099, 0.2122], ["Al", 0.4772, 0.1321, 0.0194], ["La", 0.0358, 0.2521, 0.7754], ["O", 0.3453, 0.2367, 0.6744], ["O", 0.6148, 0.7128, 0.441], ["O", 0.9362, 0.169, 0.2574], ["La", 0.6647, 0.9751, 0.3584], ["O", 0.9585, 0.364, 0.9292], ["O", 0.753, 0.5462, 0.2741], ["La", 0.0189, 0.2213, 0.0905], ["La", 0.2296, 0.64, 0.9628], ["La", 0.608, 0.8959, 0.8885], ["O", 0.1619, 0.202, 0.4538], ["O", 0.0995, 0.484, 0.0863], ["O", 0.2329, 0.8048, 0.0713], ["N", 0.5043, 0.1074, 0.3483]]}, "structure_after_r2scan": {"lattice_angstrom": [[11.846, -0.143, -0.166], [-0.143, 11.895, -0.347], [-0.166, -0.347, 11.997]], "sites_fractional": [["N", 0.6401, 0.144, 0.9841], ["O", 0.0283, 0.665, 0.6448], ["La", 0.341, 0.1143, 0.4778], ["N", 0.3867, 0.1572, 0.8926], ["Al", 0.7672, 0.4938, 0.1375], ["Al", 0.7264, 0.0731, 0.1022], ["Al", 0.645, 0.2777, 0.0823], ["Al", 0.2882, 0.599, 0.3732], ["N", 0.4605, 0.7993, 0.0217], ["La", 0.3901, 0.6306, 0.6796], ["O", 0.5993, 0.6796, 0.1772], ["Al", 0.3818, 0.1116, 0.7393], ["La", 0.9765, 0.1635, 0.4571], ["O", 0.9943, 0.7119, 0.2954], ["Al", 0.4509, 0.419, 0.441], ["La", 0.1562, 0.8608, 0.2601], ["Al", 0.5556, 0.2243, 0.2741], ["O", 0.7671, 0.8053, 0.3182], ["O", 0.0943, 0.8996, 0.4449], ["Al", 0.8296, 0.2732, 0.2619], ["O", 0.3199, 0.4709, 0.0663], ["Al", 0.6769, 0.6841, 0.309], ["O", 0.9072, 0.5326, 0.5098], ["Al", 0.2687, 0.1263, 0.1825], ["O", 0.24, 0.6078, 0.5121], ["O", 0.2775, 0.9558, 0.9196], ["Al", 0.1985, 0.3009, 0.3689], ["La", 0.4825, 0.4735, 0.1891], ["O", 0.4586, 0.8702, 0.7738], ["O", 0.7254, 0.4282, 0.6057], ["N", 0.6383, 0.431, 0.0687], ["O", 0.9933, 0.8956, 0.1416], ["O", 0.776, 0.9707, 0.8547], ["Al", 0.3109, 0.8877, 0.7909], ["O", 0.4888, 0.0653, 0.6507], ["O", 0.2051, 0.5284, 0.2693], ["N", 0.5048, 0.8739, 0.2866], ["O", 0.0367, 0.8837, 0.7162], ["O", 0.8015, 0.7279, 0.5834], ["Al", 0.5545, 0.8219, 0.1497], ["La", 0.3434, 0.3612, 0.8753], ["Al", 0.116, 0.0102, 0.7114], ["La", 0.1058, 0.4828, 0.5807], ["La", 0.9215, 0.8133, 0.4477], ["N", 0.4204, 0.8297, 0.5398], ["O", 0.1055, 0.0742, 0.8493], ["O", 0.9451, 0.3421, 0.6204], ["N", 0.4719, 0.4515, 0.593], ["Al", 0.8829, 0.6209, 0.635], ["O", 0.5396, 0.3606, 0.3357], ["La", 0.9878, 0.5178, 0.2989], ["Al", 0.7783, 0.1143, 0.9032], ["La", 0.8355, 0.9965, 0.6768], ["O", 0.8311, 0.3145, 0.405], ["N", 0.2362, 0.7483, 0.7727], ["O", 0.6118, 0.4547, 0.8006], ["O", 0.8396, 0.0006, 0.4726], ["O", 0.3099, 0.7425, 0.35], ["Al", 0.0764, 0.7483, 0.7653], ["Al", 0.4551, 0.7868, 0.3975], ["O", 0.2571, 0.4422, 0.7034], ["La", 0.8457, 0.7756, 0.1378], ["O", 0.4106, 0.5747, 0.8693], ["Al", 0.4289, 0.0047, 0.2606], ["O", 0.597, 0.643, 0.6654], ["O", 0.8537, 0.572, 0.7676], ["N", 0.323, 0.3311, 0.4609], ["O", 0.8573, 0.1062, 0.0327], ["La", 0.6002, 0.5886, 0.9444], ["O", 0.646, 0.8834, 0.6277], ["N", 0.4048, 0.0451, 0.1113], ["N", 0.6827, 0.9257, 0.1238], ["Al", 0.3477, 0.3607, 0.6113], ["Al", 0.3518, 0.9097, 0.0409], ["O", 0.1739, 0.0909, 0.0657], ["O", 0.4232, 0.5425, 0.3674], ["Al", 0.2348, 0.118, 0.9306], ["O", 0.0235, 0.0956, 0.6404], ["N", 0.0113, 0.7293, 0.9008], ["O", 0.0824, 0.3882, 0.4076], ["La", 0.0619, 0.9149, 0.9713], ["Al", 0.502, 0.9194, 0.6407], ["Al", 0.6527, 0.741, 0.5754], ["La", 0.2236, 0.8145, 0.5496], ["Al", 0.2135, 0.4226, 0.158], ["Al", 0.6051, 0.4918, 0.6583], ["Al", 0.8743, 0.6518, 0.8993], ["N", 0.8712, 0.3822, 0.1636], ["N", 0.8328, 0.1773, 0.7808], ["N", 0.2234, 0.2788, 0.2146], ["La", 0.7858, 0.3704, 0.7925], ["Al", 0.9448, 0.4477, 0.0389], ["O", 0.1868, 0.2674, 0.9224], ["N", 0.8532, 0.5694, 0.0296], ["Al", 0.8423, 0.399, 0.5261], ["N", 0.2676, 0.9957, 0.6893], ["N", 0.2792, 0.0246, 0.2948], ["O", 0.4988, 0.2575, 0.1269], ["O", 0.7424, 0.7298, 0.9238], ["N", 0.6988, 0.1958, 0.2102], ["Al", 0.4787, 0.1384, 0.0164], ["La", 0.0317, 0.2467, 0.78], ["O", 0.3421, 0.2395, 0.6852], ["O", 0.5969, 0.7109, 0.4316], ["O", 0.9424, 0.1776, 0.2605], ["La", 0.6772, 0.9923, 0.3458], ["O", 0.9438, 0.353, 0.9239], ["O", 0.7666, 0.5735, 0.2683], ["La", 0.0239, 0.221, 0.0982], ["La", 0.2731, 0.6644, 0.9693], ["La", 0.6181, 0.882, 0.9044], ["O", 0.1578, 0.1755, 0.4334], ["O", 0.0792, 0.444, 0.1005], ["O", 0.2291, 0.8272, 0.0775], ["N", 0.5103, 0.1094, 0.3529]]}, "run_times": ["r²SCAN and HSE06 on the channel's crystal in our DFT code (4 atoms): 11 s on 16 vCPUs (Intel Xeon).", "melt, quench and vibrations of the glass with PET-MAD, 6 runs (115 atoms): 1,053 to 2,786 s each on 4 vCPUs (AMD EPYC, Intel Xeon).", "r²SCAN relaxation of the glass in our DFT code, 6 runs (115 atoms): 162 to 498 s each on 16 vCPUs (AMD EPYC, Intel Xeon).", "levels of the glass in our DFT code, once with HSE06 and twice with dielectric-dependent PBE0, 6 runs (115 atoms): 382 to 1,096 s each on 16 vCPUs (AMD EPYC, Intel Xeon).", "melt and quench of the insulator on the channel with PET-MAD, 10 runs (291 atoms): 947 to 2,076 s each on 16 vCPUs (AMD EPYC).", "r²SCAN relaxation of the stack in our DFT code, 10 runs (381 atoms): 476 to 1,132 s each on 16 vCPUs (Intel Xeon)."]}